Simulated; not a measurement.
{"title": "Selective deposition: a molecule's loss from a full layer of tBuCOOH [pivalic acid] on methylated amorphous SiO₂ (a model of SiOCH), with 2.8 Si–CH₃ and 1.4 OH per nm², by heat", "notation": "A star marks what is bound to the surface. Where an atom or a bond is called the face's, it may be the layer's.", "scope": "Only a few sorts of loss were searched, and “the by-product” is whatever leaves the layer. The molecule's going back as it came isn't among them. A step that takes a proton of the face's was tried only for a molecule with one nearby. No other isomer of what leaves was searched.", "series": [{"series": "Selective deposition: a molecule's loss from a layer of tBuCOOH [pivalic acid] on each surface, by heat", "what_changes": "the surface"}, {"series": "Selective deposition: a molecule's loss from a layer of each inhibitor on methylated amorphous SiO₂ (a model of SiOCH), with 2.8 Si–CH₃ and 1.4 OH per nm², by heat", "what_changes": "the inhibitor"}], "method": {"slab": "The slab was cut from a glass that the learned potential PET-MAD-S 1.6 quenched from the melt, and that r²SCAN+rVV10 relaxed to zero stress. Its lower part is held, and the cut bonds there are capped with H or OH. That potential chose which silanols to condense, and CH₃ then took the place of four of the six OH that were left. One OH lies in the open, and the other is sheltered, on a Si that also bears a CH₃. r²SCAN+rVV10 relaxed that, and found none of a learned potential's annealed forms lower. It carries a layer of C₅H₉O₂ from tBuCOOH, held by O–Si bonds, in place of some of the face's OH (tBuCOOH + OH* → C₅H₉O₂* + H₂O), with 1 in the cell, or 0.7 per nm². Learned potentials proposed that packing, and it's full by our own criterion. For each sort of loss up to three molecules were tried, from the half that the potential finds better held (or the nearest pairs, for a disulfide), and the easiest is given. A weaker one may go sooner, and the last ones later. For this record DFT relaxed all but the 34 held atoms of the slab's 123 (Si₂₉C₉H₂₈O₅₇), in a periodic cell of 12.05 by 12.04 Å at 91° (1.45 nm²) that is 30 Å high.", "dft": "Plane-wave PAW DFT, with a cutoff of 540 eV (around which the plane waves fade out), the Γ point alone, Gaussian smearing of 0.01 eV and a dipole correction. Each gas is one molecule in a box, at the same cutoff. Structures were converged on r²SCAN+rVV10's own forces, to 0.03 eV/Å unless a doubt says otherwise, by our optimiser, in which a learned potential only chooses the next point. Each energy is then a single point with a search for lower electronic states, magnetic ones included. The values in HSE06-D3(BJ), optB88-vdW, rev-vdW-DF2 and ωB97M-V are such single points on r²SCAN+rVV10's structures, and not those methods' own minima or saddles.", "search_for_reactions": "The sorts of reaction were chosen by rule, from the molecule's groups and the face's sites. Each was searched with the potential PET-MAD (PET-MAD-S 1.6, learned from r²SCAN without spin), with D3(BJ) added, from many conformers at a few sites of each kind, by climbing from half-made bonds and by driving them. DFT followed the likeliest paths of the likeliest sorts, going by their tops and by how firmly their products are held. A product is its own path's, and a lower one may lie at another site. No barrier was searched for between the layer and a path's own start. A lower path, or another reaction altogether, may exist.", "warnings": "The optimiser's points go through the program's interface for dynamics, which can warn of a trajectory's energy whenever the search jumps to an unrelated structure. A real change of electronic state at a given structure shows against its single point, and is then listed as a doubt.", "states": "All of these are r²SCAN+rVV10's, unless a key names another method. An atom's number is its place in the cell, and a bonded neighbour is any atom within about 1.3 times the sum of the covalent radii, which at a saddle can be a mere contact. Energies count from the surface before the step, with any arriving gas far away. An imaginary wavenumber is from DFT's curvature along a direction that the optimiser's model gave, so its size is a lower limit. A slab's gap and edges are those of the whole thin slab at its k-points, surface states and underside included, so they aren't the material's own. Where a molecule has no bound empty level, its LUMO is a state of its box. The dipole is the whole cell's, and is positive where its positive end is on top. Positions are those of the molecule and the atoms that hold it, with the vacuum along +z."}, "known_errors": ["This method's transition states missed our check against measurements: r²SCAN+rVV10 put 18 of 19, mostly of small molecules on silicon and metals, lower against the gas than experiments do, and was off by 0.38 eV on average (76% of their mean size, or 3.7 decades in a rate at 250 °C), and rev-vdW-DF2 by 0.30 eV (59%). A second check judged r²SCAN+rVV10's mean errors by pass marks that we fixed beforehand. Its measurements are mostly of small molecules, and its desorptions mostly of weakly bound ones, near 200 K. The 55 free-energy barriers to desorption from metals were 22% off, mostly too high, which passes, but is no better than guessing one value for all (rev-vdW-DF2 was 30% off, mostly too low, and misses). Without Au and Ag r²SCAN+rVV10's error is 32%, which would miss. The 31 on bare oxides and graphite were 18% off, which passes (rev-vdW-DF2 was 29% off, and misses). The 20 prefactors of desorption were 1.5 decades off, mostly too high, which only just passes, but is no better than guessing one value for all. The 16 free-energy barriers to a first reaction on metals were 26% off, mostly too low, which misses (rev-vdW-DF2 was 26% off, mostly too low, and misses). The 14 free-energy barriers to a layer's decomposition on metals were 51% off, mostly too high, which misses, and is no better than guessing one value for all (rev-vdW-DF2 was 50% off, and misses). The worst was four times too high, in a perfect layer that left its fragments no free site, and 3 more layers gave no value. The 10 chances that a precursor reacts at a collision were 4.2 decades off, too high in 8, which misses, and is no better than guessing one value for all (rev-vdW-DF2 was 4.0 decades off, too high in 8, and misses). About half of those references are our estimates from the dose that saturates a face, whereas the calculation is for its best site. The 12 chances that H₂ or CH₄ reacts at a collision with a metal were 1.6 decades off, too high in 12, which passes (rev-vdW-DF2 was 1.0 decades off, too high in 10, and passes). The 43 full layers' densities were 27% off, which misses. On metals the outcome was right for 42 of 43 molecules that react on heating, and 18 of 27 that leave whole, which misses. Another 5 of its slowest cases hadn't ended. No rate was checked for a precursor of Mo, Ru or Hf, on a native oxide, or for any precursor on a layer.", "Outside the rates, energies are electronic ones, extrapolated to no smearing, with no zero-point, thermal or entropy terms and no spin–orbit coupling. They hold for this slab and coverage, and the slab's size wasn't varied for this case.", "The layer is one small, perfect patch, and its neighbours' rearranging adds noise to every energy. A molecule beside a gap, a step or an earlier loss may go much sooner. One that has made further bonds to the face or to its neighbours, which this layer leaves out, may go much later.", "These are calculated steps on ideal slabs, and no forecast of whether or where a film grows, even where the methods agree. A rule that we built on such steps called 22 of 50 published cases of selective deposition rightly (44%), where always saying “no selectivity” gets 25.", "The SiOCH slab may not be in its lowest form. "], "doubts": ["This is one patch of 1.5 nm² of one glass, whose sites differ from each other and from other patches'. It has strained small rings, and hollows about 5 Å deep. Its methyls are all on top, where a real low-k film also has them inside, and often pores."], "reactions": [{"sort": "leaving with a proton of the face's", "equation": "C₅H₉O₂* + H* → tBuCOOH", "reacting_bonds": {"where_the_path's_search_began": "with the proton of an OH bonded to one Si, for the first molecule that was tried", "bonds_to_form": ["H107–O113", "O106–Si71"], "bonds_to_break": ["O106–H107", "O113–Si71"]}, "outcome": "One saddle was found on the path. After that the atoms had to be dragged into the product's bonding, and fell out of it when they were let go, so the path's end is no minimum. The path's end lies 2.53 eV above the saddle. Another proposed path has a saddle 0.13 eV lower in r²SCAN+rVV10, but was passed over, as its product was poorer or its other stages higher or not found.", "doubts": ["Some of these results are doubtful; see the notes after them."], "notes": ["Where two minima follow each other on the path, the saddle between them wasn't located. They can differ in conformation or in bonding."], "states": [{"state": "the path's start", "is": "a minimum", "energy_eV": 0.18, "lengths_Å": {"H107–O113": 3.47, "O106–Si71": 3.67, "O106–H107": 0.96, "O113–Si71": 1.66}}, {"state": "the saddle", "is": "a saddle", "energy_eV": 0.91, "lengths_Å": {"H107–O113": 2.67, "O106–Si71": 3.71, "O106–H107": 0.96, "O113–Si71": 1.99}, "angles_deg": {"O106–H107–O113": 132, "Si71–O113–H107": 95, "H107–O106–Si71": 67, "O113–Si71–O106": 65}, "imaginary_wavenumber_per_cm": 146, "bonded_neighbours_Å": {"Si71": "O65 1.61, O78 1.63, O66 1.66, O114 1.88, O113 1.99, C112 2.33", "O106": "H107 0.96, Si72 1.64", "H107": "O106 0.96", "O113": "C112 1.27, Si71 1.99"}, "bader_charges_e": {"Si71": 3.33, "O106": -1.44, "H107": 0.6, "O113": -1.32}, "gap_eV": {"r²SCAN+rVV10": 5.59, "HSE06-D3(BJ)": 6.88}, "dipole_e_Å": 0.49, "other_bonds_since_the_reactants": "Si71–O114 formed"}, {"state": "intermediate 1", "is": "a minimum", "energy_eV": 0.04, "lengths_Å": {"H107–O113": 2.02, "O106–Si71": 3.68, "O106–H107": 0.97, "O113–Si71": 3.01}, "other_bonds_since_the_reactants": "Si71–O114 formed"}, {"state": "the path's end", "is": "no minimum, but the point to which the atoms were dragged", "energy_eV": 3.45, "lengths_Å": {"H107–O113": 0.98, "O106–Si71": 2.22, "O106–H107": 1.99, "O113–Si71": 3.31}, "other_bonds_since_the_reactants": "Si71–O114 formed"}, {"state": "the leaving gas", "is": "a molecule of C₅H₁₀O₂", "lengths_Å": {"H107–O113": 0.97}, "bonded_neighbours_Å": {"H107": "O113 0.97", "O113": "H107 0.97, C112 1.36"}, "bader_charges_e": {"H107": 0.59, "O113": -1.15}, "homo_lumo_gap_eV": {"r²SCAN+rVV10": 5.91, "HSE06-D3(BJ)": 7.0}}], "notes_on_the_results": {"doubts": ["The surface after the step isn't the equation's product, since O106–Si71 parted again as it relaxed."]}}], "rates": {"about": "Rates are by transition-state theory, from each named method's energies on r²SCAN+rVV10's structures, with a value for each temperature. The spread is the range of the methods' logarithms. rev-vdW-DF2 and optB88-vdW are close kin, so their agreement shows little. Gases are ideal, with their translation, rigid rotation, symmetry number and spin. Every site is taken to cover 0.2 nm², to match the calculated one, to ignore its neighbours and to trap each molecule that strikes it while it's empty. Desorption follows from that by detailed balance. “At once” marks a constant over kT/h, about 10¹³ s⁻¹, where this theory fails and no spread is given. A reaction's rate is how fast an unreacted site is converted for good, if that were its only reaction. A layer's group that leaves as a molecule counts as lost only once it's in the gas. Tunnelling, other conformers and a weakly bound molecule's free gliding are left out, so the spread isn't the whole error. These are single steps on an ideal face, and not rates of growth.", "celsius": [150, 250, 350, 450], "reactions": [{"equation": "C₅H₉O₂* + H* → tBuCOOH", "note": "No path was found, so it has no rate."}]}, "run_times": ["r²SCAN+rVV10 relaxation, with the learned potential PET-MAD choosing the steps, 2 runs (106 to 123 atoms): 41 to 182 s each on 16 vCPUs (AMD EPYC, Intel Xeon).", "r²SCAN+rVV10 single point, with a search for lower electronic states, 6 runs (106 to 123 atoms): 49 to 123 s each on 16 vCPUs (AMD EPYC, Intel Xeon).", "search for the step's paths with the learned potential PET-MAD and D3(BJ) (123 atoms): 3,640 s on 32 vCPUs (AMD EPYC).", "r²SCAN+rVV10 search for saddles and their ends in the DFT code, with the learned potential PET-MAD choosing the steps (123 atoms): 1,108 s on 16 vCPUs (Intel Xeon).", "r²SCAN+rVV10 relaxation of a molecule in the DFT code, with the learned potential PET-MAD choosing the steps (17 atoms): 534 s on 8 vCPUs (Intel Xeon).", "r²SCAN+rVV10 single point of a molecule in the DFT code, with a search for lower electronic states (17 atoms): 405 s on 8 vCPUs (Intel Xeon).", "search for the lowest product with the learned potential PET-MAD and D3(BJ) (123 atoms): 166 s on 32 vCPUs (Intel Xeon).", "rev-vdW-DF2 single point of a molecule in the DFT code, with a search for lower electronic states (17 atoms): 124 s on 8 vCPUs (Intel Xeon).", "optB88-vdW single point of a molecule in the DFT code, with a search for lower electronic states (17 atoms): 205 s on 8 vCPUs (Intel Xeon).", "HSE06-D3(BJ) single point of a molecule in the DFT code, with a search for lower electronic states (17 atoms): 239 s on 8 vCPUs (Intel Xeon).", "ωB97M-V single point of a molecule in the DFT code, with a search for lower electronic states (17 atoms): 370 s on 8 vCPUs (Intel Xeon).", "rev-vdW-DF2 single point, with a search for lower electronic states (123 atoms): 37 s on 16 vCPUs (AMD EPYC).", "optB88-vdW single point, with a search for lower electronic states (123 atoms): 78 s on 16 vCPUs (AMD EPYC).", "HSE06-D3(BJ) single point, with a search for lower electronic states (123 atoms): 16 s on one H100.", "ωB97M-V single point, with a search for lower electronic states (123 atoms): 34 s on one H100.", "rev-vdW-DF2 single points on 2 structures in the DFT code, with a search for lower electronic states (123 atoms): 68 s on 16 vCPUs (AMD EPYC).", "optB88-vdW single points on 2 structures in the DFT code, with a search for lower electronic states (123 atoms): 281 s on 16 vCPUs (Intel Xeon).", "HSE06-D3(BJ) single points on 2 structures in the DFT code, with a search for lower electronic states (123 atoms): 1,035 s on 16 vCPUs (Intel Xeon).", "ωB97M-V single points on 2 structures in the DFT code, with a search for lower electronic states (123 atoms): 1,297 s on 16 vCPUs (AMD EPYC).", "r²SCAN+rVV10 force constants by finite differences in the DFT code, 4 runs (123 atoms): 519 to 1,782 s each on 16 vCPUs (AMD EPYC, Intel Xeon)."]}